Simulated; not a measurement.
{"formula": "Mg3Rh5Si2", "space_group": "P4/mbm", "property": "Bader charges", "method": {"name": "r²SCAN, with Bader's analysis of the density", "program": "our DFT code", "known_error": "In our tests on over 100 crystals, our DFT code's and VASP's mean charges of an element differed by 0.01 e in the median, and by about 0.3 e at most, in perchlorates, where our DFT code's match a calculation with all the electrons."}, "notes": ["Sites are numbered by element in the order of the structure's list, and are given only where an element's atoms differ by 0.05 e or more.", "A Bader charge is not an oxidation state: in a salt it's usually smaller, and in an alloy it also counts how the atoms share the space.", "Our own script averages the atoms' charges, and gives any maximum of the density on a bond between two like atoms of a non-metal or metalloid to those atoms.", "Electrons between the atoms, as in an electride, count as an atom's unless the density has a maximum there."], "values": {"mean_charges_e": {"Mg": 1.61, "Rh": -1.39, "Si": 1.06}, "charges_of_unlike_sites_e": {"Mg1": 1.56, "Mg2": 1.64, "Rh1": -1.26, "Rh2": -1.42}, "mean_basin_volumes_Å3": {"Mg": 5.6, "Rh": 22.5, "Si": 9.7}}, "structure": {"cell": {"a": 9.646, "c": 3.192}, "sites": [["Mg", "2a", 0, 0, 0], ["Mg", "4g", 0.1717, 0.6717, 0], ["Rh", "2c", 0, 0.5, 0.5], ["Rh", "8j", 0.0719, 0.2081, 0.5], ["Si", "4g", 0.37, 0.87, 0]], "relaxed_in": "r²SCAN", "starting_structure": "a calculated one from the Alexandria database"}, "ground_state": {"method": "r²SCAN", "program": "our DFT code", "energy_above_hull_meV_per_atom": 54, "magnetic_order": "none"}, "run_times": {"this_property": ["Our DFT code, r²SCAN single point with Bader charges (20 atoms, 288 k-points): 36 s on 16 vCPUs (Intel Xeon)."]}}